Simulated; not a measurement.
{"formula": "Ra2MnMoO6", "space_group": "Fm-3m", "property": "band gap", "method": {"name": "HSE06, without phonons or spin–orbit coupling, but for the values that name the coupling", "program": "dft", "known_error": "In our tests on 44 magnetic insulators of 3d metals, HSE06 missed the measured gap, mostly an edge of absorption, by 0.7 eV on average, and was usually too wide."}, "notes": ["Whether the gap is direct is judged in the zone of the magnetic cell, which is twice as large as the crystal's primitive cell and folds its bands.", "Excitations within a partly filled d shell can absorb light far below this gap.", "That is with the moments along c, and is only an estimate, since a magnet's band edges may be other states in the two methods.", "The remaining notes are on the crystal's structure and ground state.", "Nearly all the compounds of Ra from which the hull is built are copies of like elements' compounds, so a missing competing phase is likelier than usual.", "r²SCAN+U can choose the wrong magnetic order, or give one to a crystal that really has none."], "structure": {"cell": {"a": 8.315}, "sites": [["Ra", "8c", 0.25, 0.25, 0.25], ["Mn", "4a", 0, 0, 0], ["Mo", "4b", 0.5, 0.5, 0.5], ["O", "24e", 0.2674, 0, 0]], "relaxed_in": "r²SCAN+U (U = 1.7 eV on Mn and 2.7 eV on Mo)", "starting_structure": "a guess, made by putting other elements into another crystal's structure, with its cell estimated from like compounds, by learned potentials and a fit to DFT's volumes"}, "values": {"band_gap_eV": 2.71, "gap_type": "direct", "least_direct_gap_eV": 2.71, "band_gap_with_spin_orbit_eV": 2.71, "sizes_of_the_largest_moments_within_atomic_spheres_μB": {"Mn": 4.29}}, "ground_state": {"method": "r²SCAN+U", "program": "dft", "energy_above_hull_meV_per_atom": 0, "band_gap_eV": 1.87, "band_gap_with_spin_orbit_eV": 1.87, "magnetic_order": "antiferromagnetic"}, "notes_on_the_results": {"notes": ["Spin–orbit coupling doesn't change the gap in r²SCAN+U on this structure, and so is taken not to change HSE06's."]}, "run_times": {"this_property": ["HSE06 single point with band energies (20 atoms, 25 k-points, bands at 3 k-points, spin-polarised): 43 s on 32 vCPUs (Intel Xeon)."]}}